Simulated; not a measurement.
{"formula": "InP", "space_group": "P6_3mc", "property": "phonon-limited carrier mobility", "of": {"carriers": "holes"}, "method": {"name": "Iterated Boltzmann equation with all phonons and electron–phonon matrix elements in PBEsol at the structure given, dipoles and quadrupoles included, on bands that our own script fitted to HSE06's, with spin–orbit coupling in the bands but not in the permittivities", "program": "ABINIT 10.8.3, and our DFT code for HSE06's bands", "known_error": "It leaves out defects, dopants and two-phonon scattering, and in our tests on ten mobilities it gave 0.7 to 3.2 times the measured value, and typically 1.7 times."}, "notes": ["The conductivity mass is the harmonic mean over three axes.", "Values without an axis are means over directions.", "The acoustic phonons' share is that of the resistivity's mean over directions, on the coarser mesh of wavevectors.", "The remaining notes are on the crystal's structure and ground state.", "The gap in r²SCAN+rVV10 is typically 20 to 30% too narrow, by our tests."], "values": {"drift_mobility_300K_cm2_per_V_s": 170, "drift_mobility_by_axis_300K_cm2_per_V_s": {"a": 190, "c": 120}, "weighted_mobility_300K_cm2_per_V_s": 89, "diffusion_coefficient_300K_cm2_per_s": 4.4, "momentum_relaxation_time_300K_fs": 70, "acoustic_branches_share_of_resistance_to_nearest_5_percent": 15, "conductivity_mass_300K_in_electron_masses": 0.74, "conductivity_mass_by_axis_300K_in_electron_masses": {"a": 0.66, "c": 0.98}, "density_of_states_mass_of_all_valleys_300K_in_electron_masses": 0.66, "effective_density_of_states_300K_1e19_per_cm3": 1.3, "modelled_seebeck_coefficient_at_1e18_per_cm3_300K_microvolt_per_K": 420, "modelled_highest_power_factor_300K_microwatt_per_cm_K2": 16, "electronic_permittivity": 9.3, "static_permittivity": 12.0, "highest_phonon_energy_meV": 42}, "structure": {"cell": {"a": 4.154, "c": 6.821}, "sites": [["In", "2b", "1/3", "2/3", 0], ["P", "2b", "1/3", "2/3", 0.3744]], "relaxed_in": "r²SCAN+rVV10", "starting_structure": "a calculated one from the Open Quantum Materials Database"}, "ground_state": {"method": "r²SCAN+rVV10", "program": "our DFT code", "energy_above_hull_meV_per_atom": 0, "magnetic_order": "none"}, "notes_on_the_results": {"notes": ["The holes lie in one valley at Γ. The band nearest the gap holds 94% of the holes, and the next bands hold the rest.", "The permittivities are PBEsol's, with its gap widened by 0.88 eV, as much as HSE06 widens it between PBEsol's edges. 1/ε∞ − 1/ε₀, together with the polar phonons' energy, sets how strongly those of long wavelength scatter. At shorter wavelengths the scattering keeps more of PBEsol's own screening.", "The Seebeck coefficient and the power factor are from a model with these carriers alone, in which the conductivity is a power of the energy, fitted to the Boltzmann equation's solution. The power factor is the highest within the doping that the model covers, at about 3 × 10¹⁹ per cm³. The model leaves out scattering by dopants, screening by their carriers, and phonon drag. In our tests on 19 samples of seven crystals, within the doping that it covers, it gave 0.3 to 1.4 times the measured Seebeck coefficients, and typically 0.8 times. It gave 1.2 to 6 times four measured power factors. With a third as many wavevectors the power factor is 15% higher.", "With PBEsol's own bands (conductivity mass 0.83 mₑ) and electronic permittivity (11.5), the mobility would be about the same. With a third as many wavevectors for the carriers, the mobility changes by under 2%. That is for the mean. The coarser mesh gives 190 in the basal plane and 130 along c."]}, "run_times": {"this_property": ["ABINIT, PBEsol search for band valleys with its ground state (4 atoms, bands with spin–orbit coupling): 2.8 min on 32 vCPUs (AMD EPYC).", "ABINIT, PBEsol DFPT electron–phonon coupling with its ground state and iterative Boltzmann mobilities (4 atoms, 48-point q-mesh, k-meshes up to 64×64×32 near the band edge, bands with spin–orbit coupling): 26 min on 60 vCPUs (AMD EPYC)."]}}